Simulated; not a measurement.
{"formula": "Na2CeVO4", "space_group": "P2/m", "property": "relaxed structure and formation energy", "method": {"name": "r²SCAN+U (U = 1 eV on Ce and 1 eV on V)", "program": "dft", "known_error": "On oxides and halides of Ce and uranium in our tests, it missed measured formation enthalpies by 0.04 eV per atom on average."}, "notes": ["A learned potential took the relaxation's first steps, and DFT finished it. No distortion of lower symmetry was looked for, except any that an order of spins or orbitals brings, so the crystal may be unstable against one.", "The hull is built from a list of measured and predicted phases of these elements, in the same method. Most of those were relaxed by a learned potential and then loosely by DFT, which in a few left the potential's cell as it was.", "The energies of the metals with a U, and of O₂, F₂ and Cl₂, each have a shift that is fitted to measured formation enthalpies.", "A label such as Na1 counts that element's sites, in the structure's order.", "The formation energy is relative to bcc Na, Ce's fitted energy, V's fitted energy and O₂'s fitted energy.", "Our list of phases has no other structure of this formula, so none was compared.", "Its gap is called direct or indirect in the zone of the magnetic cell, which is twice as large as the crystal's primitive cell and folds its bands.", "In our tests on oxides, the gap in r²SCAN with a U missed measured ones by 0.5 eV on average, and was about as often too wide as too narrow.", "r²SCAN+U can choose the wrong magnetic order, or give one to a crystal that really has none."], "caution": "Some of these results are doubtful; see the notes after them.", "values": {"formation_energy_eV_per_atom": -2.564, "energy_above_hull_meV_per_atom": 108, "band_gap_eV": 0.83, "gap_is_direct": true, "least_direct_gap_eV": 0.83, "density_g_per_cm3": 4.88, "volume_Å3_per_atom": 12.8, "magnetic_order": "antiferromagnetic", "kind_of_order_is_decided_in_this_method": false, "net_moment_μB_per_formula_unit": 0.0, "dimensions_of_bonding": 3, "is_polar": false, "nearest_neighbours_Å": {"V–O": 2.16, "Ce–O": 2.22, "Na–O": 2.38}, "neighbours": {"Na1": "6 O (2 at 2.43 and 4 at 2.52 Å) [NaO₆ octahedron, angles 84 to 96°]", "Na2": "6 O (2 at 2.38 and 4 at 2.45 Å) [NaO₆ octahedron, angles 81 to 99°]", "Ce": "6 O (2 at 2.22 and 4 at 2.29 Å) [CeO₆ octahedron, angles 85 to 95°]", "V": "6 O (2 at 2.16 and 4 at 2.22 Å) [VO₆ octahedron, angles 81 to 99°]", "O1": "1 V at 2.16 Å, 2 Ce at 2.29 Å and 3 Na (1 at 2.43 and 2 at 2.45 Å)", "O2": "1 Ce at 2.22 Å, 2 V at 2.22 Å and 3 Na (1 at 2.38 and 2 at 2.52 Å)"}, "shortest_distances_of_other_pairs_Å": {"Na–Na": 3.23, "Ce–V": 3.23, "Na–Ce": 3.3, "Na–V": 3.3, "Ce–Ce": 3.39, "V–V": 3.39}, "lowest_mixture_of_other_formulas": [{"formula": "NaCeO2", "space_group": "I4_1/amd", "share_of_atoms": 0.5, "formation_energy_eV_per_atom": -2.999, "structure_is_from": "the Materials Project"}, {"formula": "NaVO2", "space_group": "R-3m", "share_of_atoms": 0.5, "formation_energy_eV_per_atom": -2.346, "structure_is_from": "the Materials Project"}], "energy_above_that_mixture_meV_per_atom": 108}, "structure": {"cell": {"a": 5.5, "b": 3.387, "c": 5.792, "beta": 108.42}, "sites": [["Na", "1a", 0, 0, 0], ["Na", "1e", 0.5, 0.5, 0], ["Ce", "1f", 0, 0.5, 0.5], ["V", "1g", 0.5, 0, 0.5], ["O", "2m", 0.2474, 0, 0.7196], ["O", "2n", 0.2746, 0.5, 0.2898]], "relaxed_in": "r²SCAN+U (U = 1 eV on Ce and 1 eV on V)", "before_relaxation": {"source": "a calculated one from the Alexandria database", "space_group": "P2/m", "cell": {"a": 5.567, "b": 3.435, "c": 5.86, "beta": 108.33}, "sites": [["Na", "1a", 0, 0, 0], ["Na", "1e", 0.5, 0.5, 0], ["Ce", "1f", 0, 0.5, 0.5], ["V", "1g", 0.5, 0, 0.5], ["O", "2m", 0.2423, 0, 0.7166], ["O", "2n", 0.2731, 0.5, 0.2916]]}}, "notes_on_the_results": {"notes": ["Through its 6 O, Na1 shares edges with 6 Na, 4 Ce and 2 V, and corners with 6 V. Through its 6 O, Na2 shares edges with 6 Na, 2 Ce and 4 V, and corners with 6 Ce. Through its 6 O, Ce shares edges with 6 Na, 2 Ce and 4 V, and corners with 6 Na. Through its 6 O, V shares edges with 6 Na, 4 Ce and 2 V, and corners with 6 Na.", "The relaxed crystal is itself among the listed phases, one from Alexandria.", "The magnetic order is undecided, since the lowest states are too close to rank with confidence.", "The gap depends on the order: in r²SCAN+U and on the same k-points, another state, with a net moment of 3.0 μB per formula unit, has a gap that is 0.40 eV narrower.", "Occupations of the f and d shells' natural orbitals, out of 1 for each spin, with U = 1 eV on Ce and 1 eV on V: Ce, 0.18, 0.10, 0.07, 0.05, 0.04, 0.03, 0.02 in both spins; V, majority 0.96, 0.90, 0.89, 0.17, 0.16 and minority 0.15, 0.13, 0.05 × 2, 0.04."]}, "run_times": {"relaxation_and_ground_state": ["The learned potential PET-OMat, first guess at the structure, which DFT may not use (8 atoms): 9 s on 4 vCPUs (AMD EPYC).", "r²SCAN+U single point, 10 runs (8 atoms): from 19 s (96 k-points, spin-polarised) to 43 s (200 k-points, spin-polarised, light settings) on 4 vCPUs (Intel Xeon), summing to 5.9 min.", "r²SCAN+U single point, 12 runs (spin-polarised): from 5 s (16 atoms, 90 k-points, light settings) to 25 s (32 atoms, 50 k-points, light settings) on 16 vCPUs, summing to 3.0 min.", "r²SCAN+U relaxation, 2 runs (spin-polarised): 22 s (8 atoms, 180 k-points, 6 steps) and 30 s (16 atoms, 105 k-points, 7 steps) on 16 vCPUs (AMD EPYC).", "r²SCAN+U single point with band energies, 2 runs (16 atoms, 192 k-points, spin-polarised): 18 s (bands at 21 k-points) and 56 s (bands at 172 k-points) on 16 vCPUs (Intel Xeon).", "Together these used 1.8 vCPU-hours."]}}